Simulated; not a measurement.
{"formula": "BaSeO3", "space_group": "P2_1/m", "property": "refractive index and optical absorption", "method": {"name": "r²SCAN by independent particles, moved to HSE06's gap, without excitons, local fields, phonons or spin–orbit coupling", "program": "dft", "known_error": "In our tests on 54 crystals with direct gaps over 1.2 eV, it missed the refractive index measured below the gap by 3% on average, while Abbe numbers were about a quarter too high, and absorption near the edge was often only half the measured."}, "notes": ["Local fields, which are strong in a molecule or a molecular ion, would lower the index most along its bonds, and can halve the birefringence.", "Coordinates of k are in the reciprocal axes of the conventional cell.", "The remaining notes are on the crystal's structure and ground state.", "The gap in r²SCAN is typically 20 to 30% too narrow, by our tests."], "values": {"refractive_index_at_long_wavelengths": 1.82, "electronic_permittivity": 3.31, "refractive_index_at_589_nm": 1.85, "refractive_index_at_589_nm_by_polarisation": {"at 17° from c": 1.76, "along b": 1.88, "at 34° from a": 1.9}, "birefringence_at_long_wavelengths": 0.13, "birefringence_at_589_nm": 0.139, "abbe_number": 41, "onset_of_direct_absorption_at_1_per_μm_eV": 5.33, "onset_above_band_gap_eV": 0.04, "onset_of_direct_absorption_at_10_per_μm_eV": 5.82, "direct_absorption_at_589_nm_per_μm": 0, "efficiency_of_an_ideal_solar_cell_0.5_μm_thick_by_direct_absorption_percent": 0.0}, "structure": {"cell": {"a": 4.709, "b": 5.66, "c": 6.865, "beta": 107.1}, "sites": [["Ba", "2e", 0.1567, 0.25, 0.2923], ["Se", "2e", 0.4321, 0.25, 0.8383], ["O", "2e", 0.8067, 0.25, 0.8812], ["O", "4f", 0.3236, 0.017, 0.677]], "relaxed_in": "r²SCAN", "starting_structure": "a calculated one from the Materials Project"}, "ground_state": {"method": "r²SCAN", "program": "dft", "energy_above_hull_meV_per_atom": 0, "magnetic_order": "none"}, "notes_on_the_results": {"notes": ["Every transition is moved up by 0.93 eV, which makes the least direct gap 5.28 eV, as in HSE06. That is also its band gap.", "The transition across r²SCAN's least direct gap, at a point near k = (0.5, 0.28, −0.5), is weak: its Kane energy 2|p|²/m is 0.40 eV, as a mean over polarisations. The first transition at that point whose mean Kane energy is 1 eV or more lies 0.88 eV higher.", "Some polarisation reaches 1 per μm at 5.29 eV, and at 5.82 eV all of them do, a spread of 0.53 eV.", "Up to 12 eV, the mean ε₂, smoothed, has peaks of 2.8 at 6.6 eV, 2.9 at 8.0 eV and 5.0 at 10.4 eV.", "The onsets share the error of HSE06's gap. In our tests on crystals other than halides to which it gave 4 to 6 eV, HSE06 missed 14 measured band gaps by 0.4 eV on average, nearly always too narrow, and 28 edges of absorption by as much, either way."]}, "run_times": {"this_property": ["HSE06 single point with band energies (10 atoms, 30 k-points, bands at 2 k-points): 19 s on 16 vCPUs (AMD EPYC).", "r²SCAN single point with independent-particle optics, 2 runs (10 atoms, 90 k-points): 17 s (1 k-point for the optics, 30 empty bands) and 5.5 min (46 empty bands) on 4 vCPUs.", "Together these used 28 vCPU-minutes."]}}